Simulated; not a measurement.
{"formula": "Cs2LiVO4", "space_group": "Cmc2_1", "property": "relaxed structure and formation energy", "method": {"name": "r²SCAN", "program": "dft", "known_error": "On oxides and halides in our tests, it missed measured formation enthalpies by 0.07 eV per atom and volumes by 1% on average. Its competing phases and elements may have used any of our builds. Put on one zero, their energies agreed within 0.13 meV per atom in nine of ten, but about one magnetic run in fifty ended in another state."}, "notes": ["A learned potential took the relaxation's first steps, and DFT finished it. No distortion of lower symmetry was looked for, except any that an order of spins or orbitals brings, so the crystal may be unstable against one.", "The hull is built from a list of measured and predicted phases of these elements, in the same method. Most of those were relaxed by a learned potential and then loosely by DFT, which in a few left the potential's cell as it was.", "In our tests the cohesive energies of 22 transition metals missed by 0.4 eV per atom on average, and a compound carries its elements' errors in proportion.", "A label such as Cs1 counts that element's sites, in the structure's order.", "The formation energy is relative to bcc Cs, bcc Li, bcc V and O₂ molecules.", "Our list of phases has no other structure of this formula, so none was compared.", "In a chromate or an alkali metal's vanadate, the gap in r²SCAN can be too wide, as four were by 15 to 23% in our tests."], "values": {"formation_energy_eV_per_atom": -2.45, "energy_above_hull_meV_per_atom": 0, "cohesive_energy_eV_per_atom": 4.82, "band_gap_eV": 4.41, "gap_is_direct": false, "least_direct_gap_eV": 4.46, "density_g_per_cm3": 4.25, "volume_Å3_per_atom": 18.92, "magnetic_order": "none", "dimensions_of_bonding": 3, "is_polar": true, "nearest_neighbours_Å": {"V–O": 1.71, "Li–O": 1.91, "Cs–O": 3.08}, "neighbours": {"Cs1": "8 O (6 at 3.08 to 3.17 and 2 at 3.67 Å) and 1 Li at 3.44 Å [2 more O at 3.90 Å]", "Cs2": "10 O at 3.08 to 3.85 Å, 3 Li (1 at 3.25 and 2 at 3.72 Å) and 4 V (2 at 3.79 and 2 at 3.86 Å) [2 more O at 4.46 Å]", "Li": "4 O (2 at 1.91, 1 at 2.00 and 1 at 2.07 Å) [LiO₄, with angles of 83, 114 and 115°]", "V": "4 O (1 at 1.71 and 3 at 1.72 Å) [VO₄ tetrahedron, angles 104 to 111°]", "O1 and O2": "1 V at 1.71 to 1.72 Å, 1 Li at 2.00 to 2.07 Å and 4 Cs at 3.08 to 3.18 Å", "O3": "1 V at 1.72 Å, 1 Li at 1.91 Å and 6 Cs at 3.16 to 3.90 Å"}, "shortest_distances_of_other_pairs_Å": {"Li–V": 2.59, "Cs–V": 3.76, "Cs–Cs": 3.88}, "lowest_mixture_of_other_formulas": [{"formula": "Cs3VO4", "space_group": "Pnma", "share_of_atoms": 0.667, "formation_energy_eV_per_atom": -2.356, "structure_is_by_analogy": true}, {"formula": "Li3VO4", "space_group": "Pmn2_1", "share_of_atoms": 0.333, "formation_energy_eV_per_atom": -2.554, "structure_is_from": "the Materials Project"}], "energy_above_that_mixture_meV_per_atom": -28}, "measured": ["Measured at an unlisted temperature: a = 6.105 Å, b = 12.226 Å and c = 8.155 Å (Hoppe and Kissel, Zeitschrift für anorganische und allgemeine Chemie 571, 113, 1989; COD 1536671). The relaxed volume is 0.6% smaller. In the measured cell, the relaxed fractional coordinates put every atom within 0.08 Å of its measured place.", "The measured optical gap is 3.7 eV, at an unstated temperature, by diffuse reflectance, on a polycrystalline sample, taken here to be of the form with space group Cmc2_1 (Han et al., Scientific Reports, 2017).", "Measured: band gap 3.7 eV (orthorhombic Cmc21, powder, UV-vis-NIR diffuse reflectance).", "Measured: volume 19.02 Å³/atom (diffraction)."], "structure": {"cell": {"a": 6.029, "b": 12.244, "c": 8.2}, "sites": [["Cs", "4a", 0, 0.0704, 0], ["Cs", "4a", 0, 0.3935, 0.1363], ["Li", "4a", 0, 0.2044, 0.4144], ["V", "4a", 0, 0.2999, 0.6961], ["O", "4a", 0, 0.1629, 0.6508], ["O", "4a", 0, 0.3612, 0.5084], ["O", "8b", 0.2344, 0.3356, 0.8021]], "relaxed_in": "r²SCAN", "before_relaxation": {"source": "a measured one from the Crystallography Open Database", "space_group": "Cmc2_1", "cell": {"a": 6.105, "b": 12.226, "c": 8.155}, "sites": [["Cs", "4a", 0, 0.0683, 0], ["Cs", "4a", 0, 0.3936, 0.1415], ["Li", "4a", 0, 0.1989, 0.4117], ["V", "4a", 0, 0.302, 0.6985], ["O", "4a", 0, 0.1617, 0.6535], ["O", "4a", 0, 0.3626, 0.5058], ["O", "8b", 0.2361, 0.3385, 0.8044]]}}, "notes_on_the_results": {"notes": ["Through its 4 O, Li shares an edge with 1 V, and corners with 2 V. Through its 4 O, V shares an edge with 1 Li, and corners with 2 Li. That count leaves out Cs.", "The relaxed crystal is itself among the listed phases, one from the Materials Project, and the Materials Project or the COD lists a sample in its space group.", "No moments survive from a start with parallel spins.", "The band gap is indirect, from the zone-boundary point k = (0, 1, 0) to the zone-boundary point k = (0.5, 0.5, 0). The least direct gap lies at a point near k = (0, 0.57, 0). Here k is in the reciprocal axes of the conventional cell."]}, "run_times": {"relaxation_and_ground_state": ["r²SCAN single point, 2 runs (16 atoms): 24 s (45 k-points, spin-polarised) and 26 s (144 k-points) on 4 vCPUs (AMD EPYC).", "r²SCAN relaxation (16 atoms, 45 k-points, 6 steps): 8 s on 16 vCPUs (AMD EPYC).", "r²SCAN single point with band energies (16 atoms, 45 k-points, bands at 47 k-points): 12 s on 16 vCPUs (AMD EPYC).", "r²SCAN single point with band energies (16 atoms, 45 k-points, bands at 13 k-points): 14 s on 4 vCPUs (AMD EPYC).", "Together these used 9.6 vCPU-minutes."]}}